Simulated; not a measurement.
{"formula": "BiScO3", "space_group": "Pnma", "property": "Seebeck coefficient against doping and temperature", "of": {"carriers": "electrons"}, "method": {"name": "Boltzmann equation at a constant relaxation time, on HSE06's bands with spin–orbit coupling, as our own script fitted them to its levels and r²SCAN's", "program": "The DFT code and BoltzTraP2 26.3.1", "known_error": "In our only tests with gaps over 1 eV in r²SCAN, on three oxides and TiCoSb, whose gaps reach 2.2 eV, it fell short of all 14 measured coefficients, typically by a third. Our checks add no k-points between the lines that a note describes, so a value can occasionally be off by several times what they show, above all where many bands cross near an edge, as in a supercell."}, "notes": ["Each mass is that of one parabolic band with as many electrons and the same conductivity or Seebeck coefficient.", "The values without an axis are for grains of all orientations side by side.", "While one sign of carrier conducts, the coefficient depends on how the relaxation time changes with energy, and not on its length. The second set of values has scattering in proportion to the density of states, which in doped crystals missed measurements by more, nearly always falling short, and sometimes had the wrong sign.", "Doping only moves the Fermi level in the static crystal's bands, which is crude at 10²¹ per cm³. Phonon drag and polarons are left out, and whether the crystal can be so doped or so heated isn't calculated.", "The remaining notes are on the crystal's structure and ground state.", "A crystal with this formula and space group has been made, but this one began from another, predicted structure, and needn't have the same arrangement of atoms.", "A real form can lie above another if it is made at high pressure or temperature. DFT can also misrank two forms, as r²SCAN puts rutile above anatase, and hcp Co above bcc.", "With spin–orbit coupling a gap in r²SCAN is usually too narrow, so it needn't be nearer the real one than the gap without."], "caution": "Some of these results are doubtful; see the notes after them.", "values": {"net_doping_per_cm3": [1e+18, 1e+19, 1e+20, 1e+21], "seebeck_coefficient_microvolt_per_K": {"300 K": [-628, -432, -252, -106], "600 K": [-739, -541, -345, -159], "900 K": [-779, -580, -382, -187]}, "seebeck_coefficient_with_scattering_by_density_of_states_microvolt_per_K": {"300 K": [-477, -282, -118, -58], "600 K": [-636, -438, -250, -113], "900 K": [-716, -518, -324, -154]}, "seebeck_coefficient_by_axis_microvolt_per_K": {"a": {"300 K": [-603, -408, -232, -96], "600 K": [-722, -524, -329, -147], "900 K": [-764, -566, -368, -173]}, "b": {"300 K": [-630, -434, -251, -97], "600 K": [-727, -529, -332, -143], "900 K": [-762, -563, -365, -168]}, "c": {"300 K": [-654, -458, -274, -123], "600 K": [-765, -567, -370, -181], "900 K": [-804, -605, -407, -210]}}, "conductivity_over_relaxation_time_1e18_per_ohm_m_s": {"300 K": [0.021, 0.21, 2.0, 17], "600 K": [0.016, 0.16, 1.6, 15], "900 K": [0.014, 0.14, 1.4, 13]}, "conductivity_over_relaxation_time_by_axis_1e18_per_ohm_m_s": {"a": {"300 K": [0.02, 0.2, 1.7, 13], "600 K": [0.013, 0.13, 1.3, 11], "900 K": [0.01, 0.1, 1.0, 9.0]}, "b": {"300 K": [0.025, 0.25, 2.4, 20], "600 K": [0.019, 0.19, 1.9, 16], "900 K": [0.015, 0.15, 1.5, 13]}, "c": {"300 K": [0.018, 0.18, 1.8, 17], "600 K": [0.017, 0.17, 1.7, 17], "900 K": [0.017, 0.17, 1.7, 16]}}, "fermi_level_above_the_conduction_band_bottom_eV": {"300 K": [-0.11, -0.05, 0.02, 0.11], "600 K": [-0.3, -0.18, -0.06, 0.09], "900 K": [-0.51, -0.33, -0.15, 0.05]}, "conductivity_mass_in_electron_masses": {"300 K": [1.3, 1.3, 1.4, 1.7], "600 K": [1.7, 1.7, 1.7, 1.9], "900 K": [2.0, 2.0, 2.0, 2.2]}, "seebeck_mass_in_electron_masses": {"300 K": [2.8, 2.9, 3.2, 3.8], "600 K": [3.4, 3.4, 3.4, 3.3], "900 K": [3.0, 3.0, 3.0, 2.9]}, "highest_power_factor_over_relaxation_time_1e10_W_per_m_K2_s": {"300 K": 19, "600 K": 37, "900 K": 45}, "doping_at_that_power_factor_per_cm3": {"300 K": 7e+20, "600 K": 9e+20, "900 K": 1e+21}, "seebeck_coefficient_at_that_power_factor_microvolt_per_K": {"300 K": -131, "600 K": -171, "900 K": -187}, "gap_of_these_bands_eV": 3.52}, "structure": {"cell": {"a": 5.866, "b": 8.035, "c": 5.549}, "sites": [["Bi", "4c", 0.0402, 0.25, 0.4898], ["Sc", "4a", 0, 0, 0], ["O", "4c", 0.4644, 0.25, 0.6166], ["O", "8d", 0.1907, 0.555, 0.6822]], "relaxed_in": "r²SCAN", "starting_structure": "a calculated one from the Alexandria database"}, "ground_state": {"method": "r²SCAN", "program": "dft", "energy_above_hull_meV_per_atom": 36, "magnetic_order": "none"}, "notes_on_the_results": {"notes": ["The bands are r²SCAN's, corrected by a fit to HSE06's own levels at 38 k-points. Near the edges the fit misses a point that is left out of it by about 6 meV, on average.", "The bands have a gap of 3.52 eV, against a gap of 2.90 eV in r²SCAN with spin–orbit coupling.", "Within 0.3 eV of their bottom, the conduction bands have minima at Γ (one valley) and at a point near k = (0, 0.5, 0.42) (2 valleys, 0.03 eV higher). Here k is in the reciprocal axes of the conventional cell. Valleys with a barrier of under 15 meV between them count as one. Where two bands cross, the interpolation can make the crossing look like a valley.", "The sums count the calculated bands' states within 1.2 eV of the band edges, with BoltzTraP2's limit on the Fermi function's argument (fd._FD_XMAX) set to 60. For the second set, our script finds the mean squared velocity at each energy in bins of 0.005 meV, on up to eight randomly shifted k-meshes.", "BoltzTraP2 interpolated the bands from 824 k-points that symmetry leaves distinct, and misses further points near the edges by about 1 meV. The crystal's lattice planes lie up to 8.0 Å apart, so each k-point near a band edge was put on a line of 12 across the zone, at right angles to those planes. As a check, the sums were repeated with lines of half as many, and with a Fourier series that is smoother from one line to the next, each time with other random shifts. That changes the given tables of Seebeck coefficients and conductivities by 3% or less, with a coefficient's size taken as at least 86 μV/K and at most 500.", "The highest power factor is sought among the dopings of 10¹⁷ to 10²¹ per cm³ that give the coefficient the carriers' own sign, and leave the Fermi level within 0.5 eV of the gap. At 900 K it is still rising at one of those limits.", "The remaining notes are on the crystal's structure and ground state.", "Another structure of this formula, one from the Materials Project in space group C2/c, lies 11 meV per atom below the crystal.", "Without spin–orbit coupling, a wide gap in r²SCAN of an oxide of Bi is typically within about 10% of the measured edge of absorption."]}, "run_times": {"this_property": ["r²SCAN+SOC single point with band energies, 8 runs (20 atoms, 36 k-points): from 16 s (bands at 8 k-points) to 57 s (bands at 61 k-points) on 16 vCPUs (Intel Xeon), summing to 5.0 min.", "Gaussian-process model of a hybrid's correction to the bands, 3 runs: 2 s each on 4 vCPUs (AMD EPYC), summing to 6 s.", "HSE06+SOC single point with band energies, 3 runs (20 atoms, 18 k-points, light settings): from 1.7 min (bands at 12 k-points) to 2.1 min (bands at 9 k-points) on 32 vCPUs (Intel Xeon), summing to 5.6 min.", "r²SCAN+SOC single point with band energies, 7 runs (20 atoms, 36 k-points): from 34 s to 60 s (both of those: bands at 79 k-points) on 16 vCPUs (Intel Xeon), summing to 5.2 min.", "BoltzTraP2, band interpolation and Boltzmann transport, 3 runs (20 atoms, 8 bands): from 27 s to 34 s (both of those: 824 irreducible k-points) on 4 vCPUs (AMD EPYC), summing to 91 s.", "BoltzTraP2, band interpolation and search for valleys (20 atoms, 8 bands, 278 irreducible k-points): 6 s on 4 vCPUs (AMD EPYC).", "Together these used 5.8 vCPU-hours."]}}